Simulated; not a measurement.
{"formula": "CaRuO4F", "space_group": "C2/m", "property": "relaxed structure and formation energy", "method": {"name": "r²SCAN", "program": "dft", "known_error": "On oxides and halides in our tests, it missed measured formation enthalpies by 0.07 eV per atom and volumes by 1% on average. Its competing phases and elements may have used any of our builds. Put on one zero, their energies agreed within 0.13 meV per atom in nine of ten, but about one magnetic run in fifty ended in another state."}, "notes": ["The hull is built from a list of measured and predicted phases of these elements, in the same method. Most of those were relaxed by a learned potential and then loosely by DFT, which in a few left the potential's cell as it was.", "In our tests the cohesive energies of 22 transition metals missed by 0.4 eV per atom on average, and a compound carries its elements' errors in proportion.", "A label such as O1 counts that element's sites, in the structure's order.", "The formation energy is relative to fcc Ca, hcp Ru, O₂ molecules and F₂ molecules.", "Our list of phases has no other structure of this formula, so none was compared.", "The calculation leaves out spin–orbit coupling, which is strong on Ru, and can change or remove the moments, and with them the order and any gap.", "r²SCAN can choose the wrong magnetic order, or give one to a crystal that really has none."], "caution": "Some of these results are doubtful; see the notes after them.", "structure": {"cell": {"a": 9.287, "b": 7.473, "c": 6.97, "beta": 104.52}, "sites": [["Ca", "4i", 0.1861, 0, 0.1093], ["Ru", "4i", 0.3532, 0, 0.7193], ["O", "4i", 0.2385, 0, 0.4872], ["O", "4i", 0.4596, 0, 0.2606], ["O", "8j", 0.187, 0.3191, 0.146], ["F", "4i", 0.0294, 0, 0.8221]], "relaxed_in": "r²SCAN", "before_relaxation": {"source": "a calculated one from the Alexandria database", "space_group": "C2/m", "cell": {"a": 9.561, "b": 7.651, "c": 7.271, "beta": 107.5}, "sites": [["Ca", "4i", 0.1837, 0, 0.1221], ["Ru", "4i", 0.3552, 0, 0.7288], ["O", "4i", 0.2654, 0, 0.4824], ["O", "4i", 0.4552, 0, 0.2305], ["O", "8j", 0.1912, 0.3158, 0.1577], ["F", "4i", 0.0306, 0, 0.8306]]}}, "values": {"formation_energy_eV_per_atom": -1.827, "energy_above_hull_meV_per_atom": 152, "cohesive_energy_eV_per_atom": 4.77, "band_gap_eV": 0.25, "gap_is_direct": false, "least_direct_gap_eV": 0.27, "density_g_per_cm3": 3.18, "volume_Å3_per_atom": 16.72, "magnetic_order": "antiferromagnetic", "kind_of_order_is_decided_in_this_method": true, "net_moment_μB_per_formula_unit": 0.0, "dimensions_of_bonding": 3, "is_polar": false, "nearest_neighbours_Å": {"Ru–O": 1.7, "Ca–F": 2.16}, "neighbours": {"Ca": "2 F at 2.16 and 2.17 Å (76° apart) and 6 O at 2.40 to 2.73 Å", "Ru": "4 O (1 at 1.70, 1 at 1.71 and 2 at 1.74 Å) [RuO₄ tetrahedron, angles 102 to 117°]", "O1": "1 Ru at 1.70 Å and 1 Ca at 2.56 Å", "O2": "1 Ru at 1.71 Å and 1 Ca at 2.49 Å", "O3": "1 Ru at 1.74 Å and 2 Ca at 2.40 and 2.73 Å", "F": "2 Ca at 2.16 and 2.17 Å (104° apart)"}, "shortest_distances_of_other_pairs_Å": {"Ca–Ca": 3.41, "Ca–Ru": 3.45}, "lowest_mixture_of_other_formulas": [{"formula": "CaRu2O6", "space_group": "Pnma", "share_of_atoms": 0.643, "formation_energy_eV_per_atom": -1.658, "structure_is_by_analogy": true}, {"formula": "CaF2", "space_group": "Fm-3m", "share_of_atoms": 0.214, "formation_energy_eV_per_atom": -4.245, "structure_is_from": "the Materials Project"}, {"formula": "O2", "space_group": "C2/m", "share_of_atoms": 0.143, "formation_energy_eV_per_atom": -0.028, "structure_is_from": "the Materials Project"}], "energy_above_that_mixture_meV_per_atom": 152}, "notes_on_the_results": {"notes": ["DFT reaches this structure both by itself and after a learned potential has taken the relaxation's first steps. No distortion of lower symmetry was looked for, except any that an order of spins or orbitals brings, so the crystal may be unstable against one.", "Through its 6 O and 2 F, Ca shares edges with 3 Ca and 1 Ru, and corners with 4 Ru. Through its 4 O, Ru shares an edge with 1 Ca, and corners with 4 Ca.", "Against the structure on which the magnetic orders were first compared, the lowest one's relaxation strains the crystal by up to 1.8% and shifts atoms by up to 0.10 Å.", "The band gap is indirect, from a point near k = (0, 0.3, 0) to the zone-boundary point k = (0, 0, 0.5). The least direct gap lies at the zone-boundary point k = (0, 0, 0.5). Here k is in the reciprocal axes of the conventional cell.", "Without a U, the gap in r²SCAN of a compound with moments on an open d shell can be several times too narrow."]}, "run_times": {"relaxation_and_ground_state": ["The learned potential PET-MAD, first guess at the structure, which DFT may not use (14 atoms): 9 s on 4 vCPUs (AMD EPYC).", "r²SCAN single point, 3 runs (14 atoms): from 12 s (147 k-points, light settings) to 17 s (45 k-points, spin-polarised) on 4 vCPUs (AMD EPYC), summing to 44 s.", "r²SCAN single point, 16 runs (spin-polarised): from 8 s (14 atoms, 144 k-points, light settings) to 22 s (14 atoms, 405 k-points) on 16 vCPUs (AMD EPYC), summing to 4.0 min.", "r²SCAN relaxation, 4 runs (14 atoms, spin-polarised): from 13 s (60 k-points, 6 steps) to 52 s (192 k-points, 8 steps) on 16 vCPUs (AMD EPYC), summing to 2.2 min.", "r²SCAN single point with band energies, 2 runs (14 atoms, 192 k-points, spin-polarised): 15 s (bands at 14 k-points) and 28 s (bands at 170 k-points) on 16 vCPUs (AMD EPYC).", "Together these used 1.9 vCPU-hours."]}}